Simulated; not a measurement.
{"formula": "SrTcO3", "space_group": "Pnma", "property": "altermagnetism and spin splitting", "method": {"name": "r²SCAN", "program": "dft", "known_error": "Its classing of a given order agreed with a second analysis for all 137 antiferromagnets in our tests, and r²SCAN overstated the largest splitting by 40% in the one metal that we set against photoemission (Yang et al., arXiv:2405.12575)."}, "notes": ["In the calculated order, spins are opposed in all of the Tc–Tc pairs at 3.95 Å and in none at 5.59 Å. The real crystal's pattern can be another.", "A mean splitting is over a k-mesh with points where symmetry allows no splitting, which in our tests made it typically 5% too low, and can hide most of a small one.", "The remaining notes are on the crystal's structure and ground state.", "r²SCAN can choose the wrong magnetic order, or give one to a crystal that really has none."], "caution": "The crystal's structure or ground state is in some doubt; see the notes after the results.", "values": {"is_altermagnet": true, "largest_spin_moment_within_a_sphere_μB": 1.49, "wave_type": "d", "mean_splitting_in_the_top_1_eV_of_filled_states_eV": 0.01, "mean_splitting_in_the_bottom_1_eV_of_empty_states_eV": 0.008, "largest_splitting_in_those_filled_states_eV": 0.105, "is_clearly_below_other_sorts_of_order": true, "best_other_order_less_best_altermagnet_meV_per_magnetic_atom": 43}, "measured": ["Measured: ordered moment 1.9 μB (perovskite, powder, for Tc, earlier experiment).", "Measured: ordered moment 2.13 μB (for Tc, at a low temperature)."], "structure": {"cell": {"a": 5.58, "b": 7.903, "c": 5.611}, "sites": [["Sr", "4c", 0.0148, 0.25, 0.4976], ["Tc", "4a", 0, 0, 0], ["O", "4c", 0.4962, 0.25, 0.5498], ["O", "8d", 0.2283, 0.5258, 0.7284]], "relaxed_in": "r²SCAN", "starting_structure": "a calculated one from the Materials Project"}, "ground_state": {"method": "r²SCAN", "program": "dft", "energy_above_hull_meV_per_atom": 0, "magnetic_order": "antiferromagnetic"}, "notes_on_the_results": {"notes": ["It is an altermagnet, of d-wave type. No translation or inversion takes one spin's atoms to the other's, but a twofold screw rotation does. So the two spins' bands are split, with a sign that changes across two surfaces through Γ. Of the orders that were searched, the best that isn't an altermagnet lies 43 meV per Tc higher. That compares the best order of each sort on the structure and k-points of the search's rougher runs, and so leaves out what each gains by relaxing. An order that alternates from cell to cell is no altermagnet. For each of the 7 distinct ways to double the cell, the one that is most like this order was also run, with no atom moved from this order's own relaxed structure. The lowest of those, which alternates across the (010) planes, lies 51 meV per Tc higher. The energy that is given for the best other order counts the lowest of the doubled cells too.", "The splittings leave out spin–orbit coupling, and are between each band and the same band of the other spin at its k-point. The largest splitting found in the top 1 eV of the filled states is 0.10 eV, between −0.43 and −0.33 eV from the valence top, at a point near k = (0, 0.33, 0.33). Bands are paired in order of energy, which understates a splitting where they cross. Here k is in the reciprocal axes of the conventional cell.", "The remaining notes are on the crystal's structure and ground state.", "Without a U, the gap in r²SCAN of a compound with moments on an open d shell can be several times too narrow."]}, "run_times": {"this_property": ["r²SCAN single point, 8 runs (spin-polarised): from 17 s (20 atoms, 128 k-points) to 39 s (40 atoms, 4×4×4 k-mesh) on 16 vCPUs (AMD EPYC), summing to 4.1 min."]}}